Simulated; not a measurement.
{"formula": "WCo5", "space_group": "P-62m", "property": "magnetic ground state among collinear orders", "method": {"name": "r²SCAN", "program": "dft", "known_error": "On metals of V to Ni other than oxides and halides in our tests, it told rightly whether a magnet has a net moment or is an antiferromagnet in 82 of 96, made strong magnets' net moments 14% too large on average, and gave moments to 13 of 22 that have no magnetic order. Its competing phases and elements may have used any of our builds. Put on one zero, their energies agreed within 0.13 meV per atom in nine of ten, but about one magnetic run in fifty ended in another state."}, "notes": ["The moments are spins alone, and a site's is that within a sphere whose radius is about 0.4 of its atom's shortest bond.", "A label such as Co1 counts that element's sites, in the structure's order.", "The values with spin–orbit coupling rest on a further run, with no atom moved and the spins started along c. All the others leave it out.", "Moments that are too large can reverse the polarisation's sign, as they do in iron.", "r²SCAN puts the magnetic metals Cr, Fe and Co too low in energy beside many of their compounds, so one that has been made can seem unstable, most of all where that element is among its competing phases.", "In our tests r²SCAN made most magnetic metals' net moments too large, a few by over half. A weak moment can be several times too large, and even a large one may not be real."], "caution": "Some of these results are doubtful; see the notes after them.", "structure": {"cell": {"a": 4.378, "c": 4.094}, "sites": [["W", "1a", 0, 0, 0], ["Co", "2c", "1/3", "2/3", 0], ["Co", "3g", 0.3497, 0, 0.5]], "relaxed_in": "r²SCAN", "starting_structure": "a calculated one from the Alexandria database"}, "values": {"magnetic_order": "ferromagnetic", "kind_of_order_is_decided_in_this_method": true, "net_moment_μB_per_formula_unit": 6.43, "magnetisation_T": 1.1, "site_moments_μB": {"W": -0.37, "Co1": 1.35, "Co2": 1.58}, "spin_polarisation_at_fermi_level_percent": -40, "with_spin_orbit": {"sizes_of_spin_moments_μB": {"W": 0.36, "Co": {"from": 1.33, "to": 1.58}}, "net_spin_moment_μB_per_formula_unit": 6.4}, "without_it_on_the_same_k_points": {"sizes_of_spin_moments_μB": {"W": 0.36, "Co": {"from": 1.34, "to": 1.58}}, "net_spin_moment_μB_per_formula_unit": 6.43}, "list_of_orders": [{"order": "parallel spins", "energy_meV_per_magnetic_atom": 0}, {"order": "spins opposed in 1/3 of the Co2–Co2 pairs at 2.47 Å, 1/6 of the Co1–Co2 pairs at 2.49 Å and none of the Co2–Co2 pairs at 4.09 Å", "energy_meV_per_magnetic_atom": 25}, {"order": "spins opposed in none of the Co2–Co2 pairs at 2.47 Å, half of the Co1–Co2 pairs at 2.49 Å and all of the Co2–Co2 pairs at 4.09 Å", "energy_meV_per_magnetic_atom": 34}]}, "ground_state": {"method": "r²SCAN", "program": "dft", "energy_above_hull_meV_per_atom": 169}, "notes_on_the_results": {"notes": ["By their coarse meshes of k-points, the list's energies can be several meV off.", "The polarisation is averaged over about 0.1 eV, and is negative since it favours the minority spin.", "The opposed moments on W are too small to count in the order's name, and over 0.5 μB they would make it ferrimagnetic.", "This is the lowest state found from 12 collinear starts. The list's distances and energies, per Co, are from rougher runs with fewer k-points, on the structure relaxed from parallel spins. With the two compared states relaxed and with the full k-points, the best other state lies 15.2 meV per Co higher. The list leaves out further states, from +50 up."]}}